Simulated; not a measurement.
{"formula": "K3Bi3UTe8", "space_group": "R-3m", "property": "magnetic ground state among collinear orders", "method": {"name": "r²SCAN+rVV10", "program": "dft", "known_error": "On compounds of Ce, Yb and the actinides in our tests, it told rightly whether a magnet has a net moment or is an antiferromagnet in 29 of 41, and gave moments to 30 of 43 that have no magnetic order. Its competing phases and elements may have used any of our builds. Put on one zero, their energies agreed within 0.13 meV per atom in nine of ten, but about one magnetic run in fifty ended in another state."}, "notes": ["The moments are spins alone, and a site's is that within a sphere whose radius is about 0.4 of its atom's shortest bond.", "A label such as Te2 counts that element's sites, in the structure's order.", "The values with spin–orbit coupling rest on a further run, with no atom moved and the spins started along c. All the others leave it out. A small change in an actinide's spin doesn't show that the coupling matters little.", "A partly filled 5f shell has several states in r²SCAN, and a calculation can end in one that is up to 0.1 eV per atom above the lowest, with another gap and another ranking of the magnetic orders.", "The moments on uranium are the spins alone, without the orbital moment, which opposes the spin and is usually as large or larger. The real moments on uranium, and their order, may be quite different, or they may vanish.", "The ground state's band edges weren't searched for again with spin–orbit coupling, so its gap with that may be too wide. The ground state's two gaps alone don't show whether spin–orbit coupling has inverted the bands.", "With moments on an open 5f shell, the gap in r²SCAN+rVV10 was typically one to two thirds of HSE06's in our tests, both without spin–orbit coupling, which may narrow them.", "With spin–orbit coupling a gap in r²SCAN+rVV10 is usually too narrow, unless the bands are inverted, so it needn't be nearer the real one than the gap without."], "caution": "Some of these results are doubtful; see the notes after them.", "values": {"magnetic_order": "antiferromagnetic", "kind_of_order_is_decided_in_this_method": false, "net_moment_μB_per_formula_unit": 0.0, "site_moments_μB": {"U": [2.17, -2.17], "Te2": [0.04, -0.04]}, "with_spin_orbit": {"sizes_of_spin_moments_μB": {"U": 1.97}}, "without_it_on_the_same_k_points": {"sizes_of_spin_moments_μB": {"U": 2.17}}, "list_of_orders_from_another_structure_or_filling": [{"order": "the ground state's order (spins opposed in 2/3 of the U–U pairs at 8.92 Å and 2/3 at 9.80 Å)", "energy_meV_per_magnetic_atom": -100}, {"order": "spins opposed in 2/3 of the U–U pairs at 8.92 Å and 1/3 at 9.80 Å", "energy_meV_per_magnetic_atom": -100}, {"order": "spins opposed in none of the U–U pairs at 8.92 Å and all at 9.80 Å", "energy_meV_per_magnetic_atom": -18.3}, {"order": "parallel spins", "energy_meV_per_magnetic_atom": 0}]}, "structure": {"cell": {"a": 8.979, "c": 24.775}, "sites": [["K", "9d", 0.5, 0, 0.5], ["Bi", "9e", 0.5, 0, 0], ["U", "3a", 0, 0, 0], ["Te", "6c", 0, 0, 0.2615], ["Te", "18h", 0.1643, 0.8357, 0.0704]], "relaxed_in": "r²SCAN+rVV10", "starting_structure": "a calculated one from the Alexandria database"}, "ground_state": {"method": "r²SCAN+rVV10", "program": "dft", "energy_above_hull_meV_per_atom": 32}, "notes_on_the_results": {"notes": ["By their coarse meshes of k-points, the list's energies can be several meV off.", "The magnetic order is undecided, since the lowest states are too close to rank with confidence. One of them has a net moment of 2.0 μB per formula unit, and the values are for another. Spins are opposed in 2/3 of the U–U pairs at 8.98 Å and in 2/3 at 9.75 Å. The spins form alternating (012) layers, 6.6 Å apart. With its spins parallel, the net moment is 2.00 μB per formula unit, which counts the spin outside the spheres too.", "This is the lowest state found from five collinear starts. The list's distances and energies, per U, are from rougher runs with fewer k-points, on the structure to which parallel spins first relaxed. With the full k-points, this state lies 0.4 meV per U below parallel spins. The gap depends on the order: in r²SCAN+rVV10 and on the same k-points, another state, with a net moment of 2.0 μB per formula unit, has a gap that is 0.12 eV narrower. The list leaves out the state without moments, which lies at +1359.", "Parallel spins gain 117 meV per U by a distortion that changes the crystal's symmetry, to which an opposed order led, and the comparison allows for that. Much of that gain may come from another filling of the f orbitals, and not from the atoms' moves.", "In its magnetic order, a distortion strains the crystal by up to 0.4%, which is averaged out in the structure that is given.", "The list is from before parallel spins gained 117 meV per U, so its differences hold much of that gain, and aren't couplings of the spins."]}}